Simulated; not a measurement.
{"step": "ZrBr4* + Si* → ZrBr3* + SiBr*", "face": "ZrSi₂(021)", "about": "Part of a network of reactions for the thermal atomic layer deposition of ZrSi2 on itself. The slab was cut from the crystal at rev-vdW-DF2's lattice (a = 3.698, b = 14.789, c = 3.674 Å), and is 8.9 Å thick, with its lowest 56% of atoms held and Si outermost. In rev-vdW-DF2 it had the lowest surface energy, by only 2.8%, of 36 endings of 9 low-index faces that aren't polar, each in its smallest cell, at chemical potentials midway between those of the film's equilibria with its two neighbouring solids. In rev-vdW-DF2's tests of this slab with Cl, CO and an adatom, a finer k-mesh than the energies' moved an energy of adsorption by up to 0.02 eV (1.3%), a wider cell (where the site was the same) by 0.03 eV (2.3%), and more held layers by 0.10 eV (7.1%), where the percentages are of those energies' mean size. By rev-vdW-DF2's static energies this ending would take up more Si even at the film's Si-poor limit, so a lone fragment here binds to a face that would probably be partly covered.", "method": "Plane-wave PAW DFT in our DFT code. rev-vdW-DF2 made the structures and vibrations, from starts that learned potentials proposed, and r²SCAN+rVV10, optB88-vdW and RPBE are single points on those structures. optB88-vdW is close kin to rev-vdW-DF2, so their agreement shows little, and RPBE has no dispersion, so it binds large fragments too weakly. A star marks what is adsorbed. Each fragment is alone in its cell on a clean face, where a film that grows is crowded and rough. Energies are electronic, with no zero-point energy unless they say so. The slab is Zr18Si36, with its lowest 30 atoms held, in a cell of 0.92 nm² by 25 Å, with a dipole correction. Its k-mesh is 2×2 shifted for structures and 3×3 for energies, which are extrapolated from a Gaussian smearing of 0.2 eV. Each energy had a search for lower electronic states. rev-vdW-DF2's also tested for a magnet, and the other methods have spin only where it found one. Wavenumbers are with the slab held still, so by the reduced mass the stretch of a bond to one of its atoms is too low, by up to about half where that atom is much the lighter. Reactants and products are each at their lowest found, and apart, from runs that aren't among those timed here. For a metal complex that any cycle doses, a whole silane, H2, O2, O3 and N2O, that is only among the forms in which it lands from the gas. Atoms count as bonded within 1.22 times the sum of their covalent radii plus 0.1 Å, and hollows of different stacking aren't told apart.", "search": "The learned potential PET-MAD began 18 scans and 40 guesses with the bonds half made, and refined the lowest, which it also tried at 24 other places. Another learned potential climbed from 32 copies of the lowest tops. DFT tried 4 of the lowest paths, and a lower one may exist. Moves between sites and conformers are taken to be faster than the step. One calculator jumped between all these structures, which is the likely cause of any warning on its trajectory's energy.", "known_errors": ["Against 15 barriers of small molecules on Ru, Rh, Ir and NiAl, derived from measurements (three are those of functionals that match molecular beams, one of them RPBE), the mean absolute error was 0.41 eV (46% of the mean size) in rev-vdW-DF2, 0.50 (55%) in r²SCAN+rVV10, 0.35 (39%) in optB88-vdW and 0.16 (18%) in RPBE. On average rev-vdW-DF2 put the 7 from the gas 0.56 eV (77%) too low, the 5 splittings on the surface 0.29 eV (31%) too low and the 3 recombinations 0.28 eV (22%) too high. In rev-vdW-DF2, 29 differences between them of over 0.2 eV (0.87 on average) were 58% off, and 86% had the right sign. So rev-vdW-DF2 missed our pass mark (0.2 eV and 25%, with differences under 50% off and 85% right in sign). RPBE met it. Trends between faces are barely tested. No measured case had a halogen, a precursor or a large ligand, or was on Mo or a silicide.", "In all 26 whole reactions that were checked against tabulated enthalpies (of metal halides, carbonyls and RuO₄), all four methods put the way from the gaseous precursor to the film too far uphill, by a mean 1.6 to 1.9 eV a molecule (47% to 57% of the mean size). Their spread doesn't show this error, and how it's shared among the steps is unknown.", "A random 162 steps were searched again on PET-MAD alone, about three times as hard and from another seed. In rev-vdW-DF2 its top was over 0.1 eV lower (about 14% of a typical barrier) in 24, and that much higher in 11. Only 10 of the lower ones were converged saddles that lead to the products, and those were at most 0.5 eV lower.", "As a test of the program alone, VASP made r²SCAN+rVV10 single points on the same structures for 1099 steps of smaller fragments without spin. Its barriers differed from our DFT code's by a mean 0.004 eV (0.6% of their mean size), and by at most 0.03."], "outcome": "The top is a saddle that was converged on DFT's forces, with a negative curvature along its mode. DFT relaxations from its two sides gave the structures before and after it. Those could stop at 0.05 eV/Å, so either may be a shelf and no true minimum.", "top_above_the_reactants_eV": {"rev-vdW-DF2": 0.31, "r²SCAN+rVV10": 0.35, "optB88-vdW": 0.31, "RPBE": 0.47, "range": "0.16 eV, 44% of their mean size (0.04 eV without RPBE)"}, "reaction_energy_eV": {"rev-vdW-DF2": -0.41, "r²SCAN+rVV10": -0.46, "optB88-vdW": -0.28, "RPBE": -0.54, "range": "0.26 eV, 62% of their mean size (0.18 eV without RPBE)", "signs": "agree"}, "rates": {"about": "By transition-state theory, at kT/h over the highest in free energy of the top and the two sides, with no tunnelling, diffusion or count of equivalent paths. Where two fragments meet, a constant is per site, and is to be multiplied by both coverages. The adsorbate's atoms vibrate harmonically on a rigid slab, with imaginary modes and those under 50 cm⁻¹ raised to that, which understates the entropy of what is loosely bound.", "°C": [200, 300, 400], "forward": {"rev-vdW-DF2_zero_point_change_to_the_top_eV": -0.01, "rev-vdW-DF2_prefactor_over_the_top_at_300_°C_per_s": "3.1e+12", "log10_rate_constant_per_s": {"rev-vdW-DF2": [9.3, 9.9, 10.3], "r²SCAN+rVV10": [8.9, 9.6, 10.0], "optB88-vdW": [9.3, 9.8, 10.2], "RPBE": [7.6, 8.4, 9.1], "range": [1.7, 1.5, 1.2], "range_without_RPBE": [0.4, 0.3, 0.3]}}, "backward": {"rev-vdW-DF2_zero_point_change_to_the_top_eV": -0.01, "rev-vdW-DF2_prefactor_over_the_top_at_300_°C_per_s": "2.2e+12", "log10_rate_constant_per_s": {"rev-vdW-DF2": [4.8, 6.1, 7.1], "r²SCAN+rVV10": [3.9, 5.4, 6.4], "optB88-vdW": [6.1, 7.2, 8.0], "RPBE": [1.7, 3.6, 4.9], "range": [4.4, 3.6, 3.1], "range_without_RPBE": [2.2, 1.8, 1.6]}}}, "in_rev-vdW-DF2": {"apart": {"ZrBr4*": "Zr to 2 Si and 3 Zr; Br to 1 Zr (×3)", "Si*": "Si to 2 Si and 2 Zr", "ZrBr3*": "Zr to 3 Si and 3 Zr; Br to 1 Zr (×3)", "SiBr*": "Si to 3 Si and 2 Zr"}, "along_the_path": {"before": {"eV_against_the_top_on_the_structures_mesh": -0.02, "parting_Zr1–Br2_Å": 2.83, "forming_Br2–Si6_Å": 3.66, "bonded": "Zr to 2 Si and 3 Zr; Br to 1 Si; Br to 1 Zr (×2); Si to 2 Si and 2 Zr"}, "top": {"eV_against_the_top_on_the_structures_mesh": 0.0, "parting_Zr1–Br2_Å": 3.19, "forming_Br2–Si6_Å": 3.28, "bonded": "Zr to 3 Si and 3 Zr; Br to 1 Si and 1 Zr; Br to 1 Zr (×2); Si to 2 Si and 2 Zr"}, "after": {"eV_against_the_top_on_the_structures_mesh": -0.12, "parting_Zr1–Br2_Å": 4.3, "forming_Br2–Si6_Å": 2.4, "bonded": "Zr to 3 Si and 3 Zr; Br to 1 Zr (×4); Si to 2 Si and 2 Zr"}}, "at_the_top": {"bonds_to_the_slab_Å": {"Zr1–Si(s)": [2.71, 2.73, 3.38], "Zr1–Zr(s)": [3.6, 3.61, 3.76], "Br2–Si(s)": [2.51], "Br2–Zr(s)": [3.14], "Br3–Zr(s)": [2.89], "Br5–Zr(s)": [2.91], "Si6–Si(s)": [2.32, 2.35], "Si6–Zr(s)": [2.86, 3.31]}, "own_bonds_Å": {"Zr1–Br2": 3.19, "Zr1–Br3": 2.65, "Zr1–Br4": 2.51, "Zr1–Br5": 2.67}, "bader_charge_e": -0.5, "bader_charges_e": {"Zr1": 1.75, "Br2": -0.53, "Br3": -0.59, "Br4": -0.54, "Br5": -0.59, "Si6": 0.0}, "work_function_eV": {"clean": 4.95, "with_it": 5.16}, "d_band_centre_of_the_bonded_atoms_when_clean_eV": 1.3, "largest_move_of_a_slab_atom_Å": 0.24, "wavenumbers_cm-1": "13 31 48 54 57 77 86 93 95 100 119 120 131 187 201 232 266 294", "structure_Å": "Zr1 0.00 0.00 1.35; Br2 2.76 1.58 1.54; Br3 -2.52 -0.58 1.96; Br4 1.24 -1.57 2.86; Br5 -0.61 2.53 1.96; Si6 5.19 3.73 1.10; Si(s) -0.26 0.04 -2.02; Zr(s) 2.16 -1.47 -1.36; Zr(s) -0.73 2.68 -0.94; Zr(s) -2.79 -0.35 -0.91; Si(s) -0.43 -1.92 -0.51; Si(s) 1.55 1.11 -0.60; Zr(s) 4.22 1.60 -1.24; Zr(s) 6.33 4.69 -1.35; Si(s) 3.55 4.35 -0.41; Si(s) 6.65 2.22 0.06"}}, "doubts": ["Some of these results are doubtful; see the notes after them."], "notes_on_the_results": {"doubts": ["On a rigid slab the saddle has no imaginary mode, so its lowest one is left out of the rates."]}, "run_times": ["a search for a fragment's poses with the learned potential PET-MAD (59 atoms): 761 s on 16 vCPUs (Intel Xeon).", "a search for a step's saddles with the learned potential PET-MAD (60 atoms): 938 s on 16 vCPUs (Intel Xeon).", "rev-vdW-DF2 search for a saddle and its ends in our DFT code, with the learned potential PET-MAD choosing the steps, 2 runs (60 atoms): 290 to 523 s each on 16 vCPUs (AMD EPYC, Intel Xeon).", "rev-vdW-DF2 relaxation of a slab in our DFT code (54 atoms): 18 s on 16 vCPUs (AMD EPYC).", "rev-vdW-DF2 single point on a slab in our DFT code, with a search for lower electronic states, 3 runs (54 to 60 atoms): 11 to 109 s each on 16 vCPUs (AMD EPYC).", "r²SCAN+rVV10 single point on a slab in our DFT code, with a search for lower electronic states, 2 runs (54 to 60 atoms): 42 to 105 s each on 16 vCPUs (AMD EPYC, Intel Xeon).", "optB88-vdW single point on a slab in our DFT code, with a search for lower electronic states, 2 runs (54 to 60 atoms): 28 to 50 s each on 16 vCPUs (Intel Xeon).", "RPBE single point on a slab in our DFT code, with a search for lower electronic states, 2 runs (54 to 60 atoms): 16 to 22 s each on 16 vCPUs (AMD EPYC).", "searches for saddles and their ends with a learned potential, and not DFT (60 atoms): 18 s on one shared H100.", "rev-vdW-DF2 force constants of an adsorbate by finite differences in our DFT code (60 atoms): 205 s on 16 vCPUs (AMD EPYC)."]}